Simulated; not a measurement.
{"formula": "MgMoO4", "space_group": "C2/m", "property": "point defect", "of": {"defect": "Fe on Mg's site", "site": ["Mg", "4i", 0.201, 0, 0.3579]}, "method": {"name": "r²SCAN supercell at one k-point, searched from several starting structures in PBEsol, relaxed in VASP, given its energies by single points in our DFT code, corrected for its size, and set against HSE06's band edges", "program": "VASP 6.6.1 for the supercells' structures, with our DFT code for their energies, our DFT code for the band edges and the permittivity, and pydefect 0.10.1 for the correction", "known_error": "Twenty-nine levels of Ti to Cu, nearly all in tetrahedral semiconductors, were 0.2 eV from measured ones on average, but both in gaps of over 3.5 eV were 0.8 too high; formation energies were 0.5 eV off for Schottky and Frenkel pairs, nearly all in halides, and a like calculation of neutral oxygen vacancies was 0.8 eV off. All those tests but the oxygen vacancies' had VASP's energies for the supercells, and not our DFT code's. The cells weren't relaxed again in our DFT code, which would usually change the energies only slightly. A capture's relaxation and emission peak are more sensitive to that."}, "notes": ["The remaining notes are on the crystal's structure and ground state.", "In a wide-gap oxide of Ti, V, Nb, Ta, Mo or W, the gap in r²SCAN is typically 0 to 15% below the measured edge of absorption, by our tests."], "caution": "Some of these results are doubtful; see the notes after them.", "values": {"host_band_gap_eV": 5.2, "stable_charges": [2, 1, 0, -1], "transition_levels": [{"charges": "+2/+1", "above_valence_band_eV": 0.46, "below_conduction_band_eV": 4.74}, {"charges": "+1/0", "above_valence_band_eV": 3.04, "below_conduction_band_eV": 2.15}, {"charges": "0/-1", "above_valence_band_eV": 4.79, "below_conduction_band_eV": 0.41}], "formation_energy_with_fermi_level_at_valence_band_top_eV": {"+3": -3.05, "+2": -3.18, "+1": -2.72, "0": 0.32, "-1": 5.11}, "formation_energy_with_fermi_level_in_mid_gap_eV": -0.12, "growth_for_these_energies": {"favours_the_defect": "most", "chemical_potentials_from_elements_at_0_K_eV": {"Fe": -1.03, "Mg": -4.37}, "in_equilibrium_with": ["solid Fe₂O₃ from the Materials Project", "solid Mo₄O₁₁ from OQMD", "solid MoO₂ from the Materials Project"]}, "unpaired_electrons": {"+2": 4, "+1": 5, "0": 4, "-1": 3}, "capture_of_a_carrier": {"charge_before": 0, "captures": "hole", "zero_phonon_line_eV": 3.04, "relaxation_energy_eV": null, "mean_phonon_energy_meV": null, "huang_rhys_factor": null, "classical_barrier_to_nonradiative_capture_eV": null, "emission_peak_if_radiative_eV": null, "emission_width_at_300_K_eV": null}}, "structure": {"cell": {"a": 10.289, "b": 9.276, "c": 7.042, "beta": 107.12}, "sites": [["Mg", "4g", 0, 0.1793, 0], ["Mg", "4i", 0.201, 0, 0.3579], ["Mo", "4h", 0, 0.2496, 0.5], ["Mo", "4i", 0.2697, 0, 0.905], ["O", "4i", 0.1407, 0, 0.0392], ["O", "4i", 0.1995, 0, 0.6453], ["O", "8j", 0.0417, 0.1527, 0.3037], ["O", "8j", 0.1343, 0.3441, 0.0282], ["O", "8j", 0.1419, 0.3555, 0.6084]], "relaxed_in": "r²SCAN", "starting_structure": "a measured one from the Crystallography Open Database"}, "ground_state": {"method": "r²SCAN", "program": "our DFT code", "energy_above_hull_meV_per_atom": 0, "magnetic_order": "none"}, "notes_on_the_results": {"notes": ["Charges from +4 to −2 were calculated, in a supercell of 96 atoms whose images lie 10.6 Å apart. There, at one mean-value k-point, away from Γ, VASP relaxed 35 defect structures with PBEsol, and then, with r²SCAN, the best at each charge that the defect held. A relaxation stops, often at its first step in the second functional, once it is predicted to gain under 4 meV more in the first or 8 meV in the second, and that gain is counted. One that runs out of steps may have up to 50 meV left. The size correction (after Kumagai and Oba) uses a static permittivity of 6.8 to 7.3 by axis. Of two sites it is on the one that is lowest at a charge of 0, by 0.01 eV in PBEsol. Its other charges were started only there, and on another site its levels may differ.", "Aligned by the mean electrostatic potential, HSE06's valence-band top lies 0.72 eV below r²SCAN's, and its conduction-band bottom 0.38 eV above r²SCAN's, whose gap is 4.10 eV with the supercell's settings. Unless it is said below, a deep level stays put while those edges move, so its depth changes by that edge's shift.", "The formation energies and levels are from single points in our DFT code with r²SCAN, at the same k-point, on the structures that VASP relaxed: the perfect cell's and the defect's at charges of +4, +3, +2, +1, 0 and −1. The elements' energies are our DFT code's too, as the chemical potentials are. The structures, the spins, the orbitals that decide which states count and the relaxation that follows a capture are VASP's. So are r²SCAN's own gap and band edges above, and the energy by which the perfect crystal traps a carrier, which therefore compares only roughly with the energies here. Any other structure's energy is VASP's, plus the two codes' difference at the nearest of those charges.", "At a charge of 0, with four unpaired electrons and 93% of the atoms' spin on one Fe, it has 6 O at 2.03 to 2.18 Å, where Mg had 6 O at 2.03 to 2.14 Å. At a charge of −1, with three unpaired electrons and 82% of the atoms' spin on one Fe, it has 6 O at 2.01 to 2.21 Å, where Mg had 6 O at 2.03 to 2.14 Å. At a charge of +1, with five unpaired electrons and 85% of the atoms' spin on one Fe, it has 6 O at 1.96 to 2.11 Å, where Mg had 6 O at 2.03 to 2.14 Å. At a charge of +2, with four unpaired electrons and 86% of the atoms' spin on one Fe, it has 6 O at 1.84 to 2.14 Å, where Mg had 6 O at 2.03 to 2.14 Å.", "At a charge of 0 the defect can capture a hole from the valence-band top, which frees 3.04 eV. The energy that the atoms then give to phonons is too sensitive to the small forces that were left on the initial structure, so it isn't given, and nor is what follows from it. Any error in HSE06's gap passes into these energies. Transitions within Fe's own d or f shells weren't calculated. The hole is taken from its band's edge, though by this method it first traps itself in this crystal, by 0.75 eV, which would lower the zero-phonon line by as much.", "At a charge of +2 at least one starting structure didn't settle, or rearranged the whole cell, and is left out. Where Fe has a partly filled d or f shell, its levels are less sure, since r²SCAN misplaces such a shell.", "These numbers aren't settled, and are only for information. With the Fermi level at the valence-band top, the formation energy came out at −1.18 eV at a charge of +4.", "O₂ is taken as no richer than at 1000 K and 1 bar, and all else is at 0 K. With the Fermi level less than 2.72 eV above the valence-band top, or less than 0.09 eV below the conduction-band bottom, its energy is below zero, so it would form until it had pushed the Fermi level back.", "At a charge of +3, where it isn't stable, the last carriers may be the band's own, which only so small a cell holds near the defect. The size correction reaches 2.0 eV, so the energy at a charge of +3 is less sure. The level (+2/+1) lies inside r²SCAN's own valence band, and would leave the gap if it moved with that edge to HSE06's. By this method, the last hole at a charge of +2 is bound hardly more deeply, if at all, than one that traps itself in the perfect crystal, which gains 0.75 eV with its self-interaction avoided. So it may belong or pass to the host, and that charge may not be stable. By this method, the last electron at a charge of −1 is bound hardly more deeply, if at all, than one that traps itself in the perfect crystal, which gains 0.89 eV with its self-interaction avoided. So it may belong or pass to the host, and that charge may not be stable. An electron that might trap itself beside it wasn't sought. Only the nearest neighbours are listed, so longer bonds may be left out. In such a compound of Mo, HSE06's gap may be too wide as well as too narrow, and the levels' depths err with it. The edges' error also passes into the formation energies of charged states, and of those with a shallow or localised carrier."]}, "run_times": {"this_property": ["Our DFT code, r²SCAN single point, 8 runs: from 21 s (24 atoms, 36 k-points) to 3.1 min (96 atoms, 1 k-point, spin-polarised, charged cell) on 4 vCPUs (Intel Xeon), summing to 15 min.", "Our DFT code, HSE06 single point with band energies (24 atoms, 18 k-points, bands at 5 k-points): 87 s on 16 vCPUs (AMD EPYC).", "Our DFT code, r²SCAN single point with band energies (24 atoms, 75 k-points, bands at 4 k-points): 7 s on 16 vCPUs (AMD EPYC).", "Our DFT code, r²SCAN DFPT Γ-point phonons, permittivity and Born charges with their ground state (24 atoms, 36 k-points, further k-points of its own for the field's response): 3.5 min on 4 vCPUs (Intel Xeon Platinum 8375C).", "pydefect, finite-size charge corrections, 39 runs: 2 to 3 s each on 4 vCPUs, summing to 89 s.", "Its runs, timed or not, include those on the perfect crystal, and any on an element, but not those behind its hull of competing phases."]}}